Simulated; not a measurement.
{"formula": "CuTeSe4", "space_group": "P2/c", "property": "Bader charges", "method": {"name": "r²SCAN+rVV10, with Bader's analysis of the density", "program": "our DFT code", "known_error": "In our tests on over 100 crystals, our DFT code's and VASP's mean charges of an element differed by 0.01 e in the median, and by about 0.3 e at most, in perchlorates, where our DFT code's match a calculation with all the electrons."}, "notes": ["Sites are numbered by element in the order of the structure's list, and are given only where an element's atoms differ by 0.05 e or more.", "A Bader charge is not an oxidation state: in a salt it's usually smaller, and in an alloy it also counts how the atoms share the space.", "Our own script averages the atoms' charges, and gives any maximum of the density on a bond between two like atoms of a non-metal or metalloid to those atoms.", "Electrons between the atoms, as in an electride, count as an atom's unless the density has a maximum there.", "The values leave out spin–orbit coupling."], "structure": {"cell": {"a": 5.216, "b": 7.686, "c": 8.012, "beta": 108.9}, "sites": [["Cu", "2e", 0, 0.2449, 0.25], ["Te", "2f", 0.5, 0.7122, 0.25], ["Se", "4g", 0.1964, 0.4235, 0.0806], ["Se", "4g", 0.2141, 0.0467, 0.4859]], "relaxed_in": "r²SCAN+rVV10", "starting_structure": "a calculated one from the Alexandria database"}, "values": {"mean_charges_e": {"Cu": 0.44, "Te": 0.52, "Se": -0.24}, "charges_of_unlike_sites_e": {"Se1": -0.21, "Se2": -0.27}, "mean_basin_volumes_Å3": {"Cu": 14.9, "Te": 30.1, "Se": 26.7}}, "ground_state": {"method": "r²SCAN+rVV10", "program": "our DFT code", "energy_above_hull_meV_per_atom": 120, "magnetic_order": "none"}, "run_times": {"this_property": ["Our DFT code, r²SCAN+rVV10 single point with Bader charges (12 atoms, 300 k-points): 23 s on 16 vCPUs (AMD EPYC)."]}}